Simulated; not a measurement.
{"formula": "Y3RhPt2Zn2In", "space_group": "Amm2", "property": "plasma frequency and Fermi velocity", "method": {"name": "r²SCAN", "program": "The DFT code and BoltzTraP2 26.3.1", "known_error": "In our tests on 28 metals, its plasma frequencies missed the measured ones by 13% in the median and were mostly too high, most of all in the magnets Fe and FeSn, at 1.7 and 2.6 times the measured."}, "notes": ["BoltzTraP2 interpolated the bands from 9306 irreducible k-points. The sums over the Fermi surface are at 300 K, without spin–orbit coupling. The plasma frequency is Drude's, unscreened. All electrons are taken to have one mean free path λ, which isn't calculated. Correlations that make electrons heavier are left out."], "structure": {"cell": {"a": 3.84, "b": 12.785, "c": 7.354}, "sites": [["Y", "2a", 0, 0, 0], ["Y", "4d", 0, 0.2078, 0.405], ["Rh", "2a", 0, 0, 0.6248], ["Pt", "4e", 0.5, 0.1666, 0.1064], ["Zn", "4e", 0.5, 0.1268, 0.7291], ["In", "2b", 0.5, 0, 0.3664]], "relaxed_in": "r²SCAN", "starting_structure": "a calculated one from the Open Quantum Materials Database"}, "values": {"plasma_frequency_eV": 3.51, "rms_fermi_velocity_1e5_m_per_s": 3.57, "resistivity_times_mean_free_path_1e-16_ohm_m2": 15.3, "lowest_plasma_frequency_eV": 2.81, "highest_plasma_frequency_eV": 4.29, "resistivity_times_mean_free_path_along_best_axis_1e-16_ohm_m2": 10.8, "resistivity_times_mean_free_path_along_worst_axis_1e-16_ohm_m2": 22.8}, "ground_state": {"method": "r²SCAN", "program": "dft", "energy_above_hull_meV_per_atom": 20, "magnetic_order": "none"}, "notes_on_the_results": {"notes": ["The plasma frequency is 4.29 eV along a, 3.27 along b and 2.81 along c, with a root mean square of 3.51. On their own k-mesh, these sums have 0.74 states per eV and atom at the Fermi level.", "The resistivity times λ is 10.8 × 10⁻¹⁶ Ω m² along a, 16.7 along b and 22.8 along c, with a harmonic mean of 15.3."]}, "run_times": {"this_property": ["r²SCAN single point with band energies (9 atoms, 240 k-points, bands at 80 k-points): 30 s on 4 vCPUs (AMD EPYC).", "r²SCAN single point with band energies, 17 runs (9 atoms, 240 k-points): from 12 s (bands at 210 k-points) to 58 s (bands at 1,551 k-points) on 16 vCPUs (AMD EPYC), summing to 10 min.", "BoltzTraP2, band interpolation and Boltzmann transport, 4 runs (9 atoms, 7 bands): from 4 s (80 irreducible k-points) to 12 s (1,332 irreducible k-points) on 4 vCPUs (AMD EPYC), summing to 26 s.", "BoltzTraP2, band interpolation and Boltzmann transport, 2 runs (9 atoms, 7 bands): 39 s (3,513 irreducible k-points) and 6.4 min (9,306 irreducible k-points) on 32 vCPUs (AMD EPYC).", "Together these used 6.6 vCPU-hours."]}}